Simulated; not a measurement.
{"formula": "NbRu2Cu", "space_group": "P4/mmm", "property": "electric field gradients and quadrupole couplings", "method": {"name": "r²SCAN", "program": "dft", "known_error": "In our tests on 74 crystals, none a known magnet or with a U, 83 quadrupole couplings lay typically 10% from the measured ones, but small ones can be far off, and in four salts with nearly degenerate d orbitals Fe's Mössbauer splittings were mostly 1.6 to 3 times too large."}, "notes": ["The gradients are for atoms at rest. Vzz is the tensor's principal value of largest size. A coupling is the size of eQVzz/h, for the isotope's tabulated quadrupole moment Q (Stone, IAEA, INDC(NDS)-0833, 2021).", "The gradients are those of the magnetic state, whose order, uneven filling of the orbitals or slight distortion can give a site a gradient or an asymmetry that the structure's symmetry forbids. Where it makes a site's atoms differ, the largest is given. An NQR line leaves out the hyperfine field of that order, which would split it."], "caution": "Some of these results are doubtful; see the notes after them.", "values": {"sites": {"Nb": {"Vzz_1e21_V_per_m2": -0.87, "asymmetry": 0.0, "isotope": "93Nb", "quadrupole_coupling_size_MHz": 6.72, "highest_NQR_line_MHz": 1.12}, "Ru": {"Vzz_1e21_V_per_m2": -4.72, "asymmetry": 0.84, "isotope": "101Ru", "quadrupole_coupling_size_MHz": 52.5, "highest_NQR_line_MHz": 14.2}, "Cu": {"Vzz_1e21_V_per_m2": -1.08, "asymmetry": 0.0, "Vzz_axis": "along c", "isotope": "63Cu", "quadrupole_coupling_size_MHz": 5.75, "highest_NQR_line_MHz": 2.87}}}, "structure": {"cell": {"a": 3.94, "c": 3.614}, "sites": [["Nb", "1a", 0, 0, 0], ["Ru", "2e", 0, 0.5, 0.5], ["Cu", "1c", 0.5, 0.5, 0]], "relaxed_in": "r²SCAN", "starting_structure": "a calculated one from the Alexandria database"}, "ground_state": {"method": "r²SCAN", "program": "dft", "energy_above_hull_meV_per_atom": 87, "magnetic_order": "ferromagnetic"}, "notes_on_the_results": {"notes": ["By Löwdin's projections, Cu's d orbitals hold 9.61 electrons, and dxy + dx²−y² − (dxz + dyz)/2 − dz² is −0.01, with z along the axis of Vzz. These counts move charge from anions to cations, so they compare only between sites with like neighbours, and to about 0.03 electron. A positive imbalance makes Vzz more positive, but uneven p orbitals, which aren't counted, often outweigh it.", "At Nb and Ru, a coarser mesh of k-points may change the gradient by up to a quarter, or by 0.04 × 10²¹ V/m² where it is small.", "Where the asymmetry is near 1, Vzz's sign and axis say little.", "The remaining notes are on the crystal's structure and ground state.", "DFT often gives a metal weak moments that the real one lacks, so this one's may not be real.", "The ground state leaves out spin–orbit coupling, which is strong on Ru, and can change or remove the moments, and with them the order and any gap."]}, "run_times": {"this_property": ["r²SCAN single point with electric field gradients, 2 runs (4 atoms, spin-polarised): 36 s (6,750 k-points) and 97 s (17,248 k-points) on 16 vCPUs (AMD EPYC).", "r²SCAN single point (4 atoms, 3,718 k-points, spin-polarised): 61 s on 4 vCPUs (AMD EPYC).", "Together these used 40 vCPU-minutes."]}}